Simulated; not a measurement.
{"formula": "NaLa(CO3)2", "space_group": "Pmc2_1", "property": "dielectric response", "method": {"name": "r²SCAN perturbation theory, at 0 K", "program": "dft", "known_error": "In our tests against measurements, in r²SCAN, electronic permittivities of main-group and closed-shell compounds were typically 4% too high (65 crystals), and static ones under 20 were 4% off (85, mostly measured at room temperature)."}, "notes": ["The indices and the reflectance, at normal incidence, hold well below the gap and above the vibrations, and the polarisability is by Clausius and Mossotti's relation. A single permittivity is a mean over directions, and the single index and the reflectance follow from the mean electronic permittivity. The principal indices are listed lowest first, and the birefringence is their spread.", "Tensors have x along a and y in the plane of a and b, and a Born tensor is that of the atom at its site's listed position, with a row for each direction of the field. An element's sites are numbered in the structure's order.", "The listed frequencies are harmonic, at Γ and transverse, with each degenerate set given once. Stability away from Γ wasn't calculated.", "The static permittivity is for a cell that keeps its shape, so it leaves out any part from a piezoelectric strain.", "The remaining notes are on the crystal's structure and ground state.", "The gap in r²SCAN is typically 20 to 30% too narrow, by our tests."], "structure": {"cell": {"a": 5.171, "b": 6.439, "c": 7.188}, "sites": [["Na", "2a", 0, 0.0231, 0], ["La", "2b", 0.5, 0.365, 0.2986], ["C", "2a", 0, 0.4675, 0.969], ["C", "2b", 0.5, 0.0863, 0.7161], ["O", "2a", 0, 0.3557, 0.3866], ["O", "2b", 0.5, 0.2673, 0.6385], ["O", "4c", 0.2174, 0.3788, 0.0049], ["O", "4c", 0.288, 0.0081, 0.2527]], "relaxed_in": "r²SCAN", "starting_structure": "a calculated one from the Materials Project"}, "values": {"static_permittivity": 9.16, "electronic_permittivity": 2.91, "ionic_permittivity": 6.25, "refractive_index": 1.71, "principal_refractive_indices": [1.623, 1.737, 1.755], "birefringence": 0.133, "reflectance_below_the_gap": 0.068, "electronic_polarisability_Å3_per_formula_unit": 11.1, "static_permittivity_tensor": [[9.93, 0, 0], [0, 10.0, 0], [0, 0, 7.54]], "electronic_permittivity_tensor": [[3.08, 0, 0], [0, 3.02, 0], [0, 0, 2.63]], "born_charges_e": [{"site": "Na", "mean": 1.14, "tensor": [[1.19, 0, 0], [0, 1.17, 0.07], [0, 0.01, 1.05]]}, {"site": "La", "mean": 4.13, "tensor": [[4.16, 0, 0], [0, 4.08, -0.53], [0, 0.15, 4.14]]}, {"site": "C1", "mean": 2.2, "tensor": [[3.76, 0, 0], [0, 1.99, -0.83], [0, -1.28, 0.86]]}, {"site": "C2", "mean": 2.22, "tensor": [[2.39, 0, 0], [0, 3.36, -1.42], [0, -1.35, 0.9]]}, {"site": "O1", "mean": -1.52, "tensor": [[-1.99, 0, 0], [0, -1.56, -0.45], [0, -0.72, -1.03]]}, {"site": "O2", "mean": -1.84, "tensor": [[-0.84, 0, 0], [0, -2.95, 0.87], [0, 0.73, -1.73]]}, {"site": "O3", "mean": -1.7, "tensor": [[-2.64, 0.48, -0.43], [0.36, -1.18, 0.38], [-0.43, 0.45, -1.28]]}, {"site": "O4", "mean": -1.46, "tensor": [[-1.7, 0.29, 0.18], [0.36, -1.86, -0.35], [0.21, -0.4, -0.82]]}], "infrared_active_frequencies_cm-1": [105, 114, 117, 128, 145, 147, 147, 165, 166, 174, 186, 187, 195, 210, 214, 220, 223, 234, 246, 251, 251, 254, 261, 279, 321, 658, 680, 685, 719, 741, 741, 844, 858, 863, 872, 1088, 1089, 1097, 1098, 1425, 1440, 1441, 1445, 1481, 1504], "permittivity_that_each_adds": [0.0, 0.15, 0.06, 0.04, 0.5, 0.12, 0.01, 0.6, 0.15, 1.32, 1.07, 0.17, 0.44, 0.02, 0.06, 0.01, 0.12, 0.31, 0.01, 0.12, 0.02, 0.18, 0.29, 0.01, 0.01, 0.0, 0.0, 0.0, 0.01, 0.01, 0.0, 0.01, 0.0, 0.01, 0.0, 0.0, 0.0, 0.0, 0.0, 0.19, 0.16, 0.05, 0.0, 0.0, 0.0], "other_optical_frequencies_cm-1": [97, 114, 149, 182, 199, 212, 241, 261, 659, 716, 1429, 1450], "highest_polar_longitudinal_frequency_cm-1": 1560}, "ground_state": {"method": "r²SCAN", "program": "dft", "energy_above_hull_meV_per_atom": 0, "magnetic_order": "none"}, "notes_on_the_results": {"notes": ["Of the 6.25 that the ions add to the mean permittivity, 1.32 comes from the vibration at 174 cm⁻¹ (kinetic energy 51% O and 36% La), 1.07 from that at 186 cm⁻¹ (63% O and 26% La) and 0.60 from that at 165 cm⁻¹ (54% O, 30% La and 14% C). The lowest vibration that adds 0.1 or more is at 114 cm⁻¹ (73% O and 25% La), and adds 0.15. The polar vibrations' mean frequency, weighted by what each adds and taken over inverse squares, is 183 cm⁻¹.", "The lowest optical vibration's kinetic energy is 84% La and 13% O, and the highest one's 72% C and 28% O."]}, "run_times": {"this_property": ["r²SCAN DFPT Γ-point phonons, permittivity and Born charges with their ground state (20 atoms, 48 k-points, further k-points of its own for the field's response): 41 s on 16 vCPUs (AMD EPYC)."]}}